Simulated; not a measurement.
{"formula": "GaSb", "space_group": "P6_3mc", "property": "point defect", "of": {"defect": "Te on Sb's site"}, "method": {"name": "HSE06 supercell at one k-point, with the atoms held where r²SCAN+rVV10 left them after a search in PBEsol, and corrected for its size", "program": "VASP 6.6.1, with our DFT code for the band gap and the permittivities, and pydefect 0.10.1 for the correction"}, "notes": ["Charges from +1 to −1 were calculated, in a supercell of 48 atoms whose images lie 11.2 Å apart. There, at one mean-value k-point, away from Γ, VASP relaxed twelve defect structures with PBEsol, and then, with r²SCAN+rVV10, the best at each charge that the defect held. A relaxation stops, often at its first step in the second functional, once it is predicted to gain under 4 meV more in the first or 8 meV in the second, and that gain is counted. One that runs out of steps may have up to 50 meV left. The size correction (after Kumagai and Oba) uses a static permittivity of 14.8 to 15.3 by axis. Across a direct gap of only 0.45 eV that permittivity may be too large, and so the correction too small.", "Only the nearest neighbours are listed, so longer bonds may be left out.", "A shallow level's depth isn't the hybrid's own, since the model takes its mass and permittivity from the study in r²SCAN.", "The remaining notes are on the crystal's structure and ground state.", "The ground state's two gaps alone don't show whether spin–orbit coupling has inverted the bands.", "With spin–orbit coupling a gap in r²SCAN+rVV10 is usually too narrow, unless the bands are inverted, so it needn't be nearer the real one than the gap without."], "caution": "Some of these results are doubtful; see the notes after them.", "structure": {"cell": {"a": 4.301, "c": 7.094}, "sites": [["Ga", "2b", "1/3", "2/3", 0], ["Sb", "2b", "1/3", "2/3", 0.3737]], "relaxed_in": "r²SCAN+rVV10", "starting_structure": "a calculated one from the Materials Project"}, "values": {"host_band_gap_eV": 0.74, "stable_charges": [1, 0], "transition_levels": [{"charges": "+1/0", "above_valence_band_eV": 0.74, "below_conduction_band_eV": 0.0, "kind": "shallow donor"}]}, "ground_state": {"method": "r²SCAN+rVV10", "program": "our DFT code", "energy_above_hull_meV_per_atom": 12, "magnetic_order": "none"}, "notes_on_the_results": {"notes": ["VASP then ran HSE06 on two of the defect's structures and on the perfect cell, with the atoms held. Those are the states that were stable in r²SCAN or might become so, and the hybrid hasn't tested any other charge. The valence-band top is the perfect cell's highest level, moved by r²SCAN's step from its k-point to the true top, and the gap of 0.7 eV is HSE06's by our DFT code. These values leave out spin–orbit coupling, which narrows the ground state's gap by 0.23 eV.", "As the Fermi level rises through the gap, the defect's charge goes from +1 to 0. (+1/0) is shallow: no deeper state of its electron was found, and a hydrogen-like model with a calculated band mass of 0.1 free-electron masses binds it by under 0.01 eV. No negative state was found to be stable in the gap.", "Counting from the valence-band top, the study from r²SCAN+rVV10's energies, in the same gap, has (+1/0) shallow, under 0.01 eV from the conduction-band bottom by a hydrogen-like model.", "At a charge of +1, it has 4 Ga at 2.74 Å, where Sb had 4 Ga at 2.64 Å.", "In HSE06 some of the charge is in a band at a charge of 0, so that state is left out.", "These further numbers aren't settled. A state at a charge of 0 isn't counted, since some of the charge is in a band. If it is counted, then by HSE06's own states, at +1 and 0, (+1/0) lies 0.42 eV inside the conduction band. The energy of so spread an electron depends on the cell. At its one k-point, the perfect crystal's lowest empty level lies 0.75 eV above the conduction-band bottom, and the electron gains up to 0.10 eV by exchange with itself.", "The remaining notes are on the crystal's structure and ground state.", "The crystal lies 12 meV per atom above another structure of this formula, one from the Materials Project in space group F-43m.", "In r²SCAN+rVV10, a gap as narrow as this crystal's is often half the real one, or less."], "on_the_method": {"known_error": "Twenty donors' levels were 0.13 eV from measured ones on average, but the eight deeper than 0.1 eV were 0.3 off and the worst 1.2."}}, "run_times": {"this_property": ["Our DFT code, r²SCAN single point, 2 runs (4 atoms): 6 s (108 k-points) and 9 s (486 k-points) on 4 vCPUs.", "Our DFT code, r²SCAN single point with band energies, 2 runs (4 atoms, 245 k-points): 7 s (bands at 15 k-points) and 12 s (bands at 112 k-points) on 4 vCPUs (Intel Xeon).", "Our DFT code, HSE06 single point with band energies (4 atoms, 196 k-points, bands at 2 k-points): 27 s on 16 vCPUs (AMD EPYC).", "Our DFT code, r²SCAN single point with band energies (4 atoms, 196 k-points, bands at 4 k-points): 6 s on 4 vCPUs (AMD EPYC).", "Our DFT code, r²SCAN DFPT Γ-point phonons, permittivity and Born charges with their ground state (4 atoms, 486 k-points, 1,568-point k-mesh for the density and further k-points of its own for the field's response): 68 s on 16 vCPUs (AMD EPYC).", "pydefect, finite-size charge corrections, 12 runs: 2 to 3 s each on 4 vCPUs, summing to 31 s.", "Its runs, timed or not, include those on the perfect crystal, and the semilocal search for the defect's structures."]}}